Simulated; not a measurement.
{"formula": "ZnMn4S8", "space_group": "F-43m", "property": "Bader charges", "method": {"name": "r²SCAN, with Bader's analysis of the density", "program": "our DFT code", "known_error": "In our tests on over 100 crystals, our DFT code's and VASP's mean charges of an element differed by 0.01 e in the median, and by about 0.3 e at most, in perchlorates, where our DFT code's match a calculation with all the electrons."}, "notes": ["Sites are numbered by element in the order of the structure's list, and are given only where an element's atoms differ by 0.05 e or more.", "A Bader charge is not an oxidation state: in a salt it's usually smaller, and in an alloy it also counts how the atoms share the space.", "Our own script averages the atoms' charges, and gives any maximum of the density on a bond between two like atoms of a non-metal or metalloid to those atoms.", "Electrons between the atoms, as in an electride, count as an atom's unless the density has a maximum there.", "The remaining notes are on the crystal's structure and ground state.", "Without a U, r²SCAN can turn an insulating sulfide or selenide with moments into a metal, as r²SCAN did GaV₄S₈ in our tests, though most such metals had no gap in HSE06 either.", "r²SCAN can give a metal moments that are too large, or that the real one lacks, and can choose the wrong order."], "caution": "The crystal's structure or ground state is in some doubt; see the notes after the results.", "structure": {"cell": {"a": 9.895}, "sites": [["Zn", "4a", 0, 0, 0], ["Mn", "16e", 0.381, 0.381, 0.381], ["S", "16e", 0.1348, 0.1348, 0.1348], ["S", "16e", 0.619, 0.619, 0.619]], "relaxed_in": "r²SCAN", "starting_structure": "a calculated one from the Alexandria database"}, "values": {"mean_charges_e": {"Zn": 0.96, "Mn": 1.35, "S": -0.8}, "charges_of_unlike_sites_e": {"S1": -0.86, "S2": -0.73}, "mean_basin_volumes_Å3": {"Zn": 13.3, "Mn": 9.5, "S": 23.9}}, "ground_state": {"method": "r²SCAN", "program": "our DFT code", "energy_above_hull_meV_per_atom": 32, "magnetic_order": "ferromagnetic"}, "notes_on_the_results": {"notes": ["The remaining notes are on the crystal's structure and ground state.", "Learned potentials relaxed some other structures of this formula and put them higher, and DFT didn't calculate them, so one may still be lower."]}, "run_times": {"this_property": ["Our DFT code, r²SCAN single point with Bader charges (13 atoms, 432 k-points, spin-polarised): 70 s on 4 vCPUs (AMD EPYC)."]}}